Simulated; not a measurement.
{"formula": "Ba2ScInS5", "space_group": "Cmc2_1", "property": "band gap", "method": {"name": "HSE06, without phonons or spin–orbit coupling, but for the values that name the coupling", "program": "dft", "known_error": "In our tests on 150 semiconductors to which it gave 1 to 4 eV, HSE06 missed the measured gap by 0.3 eV on average, and was up to about 1 eV too narrow in ionic ones."}, "notes": ["Coordinates of k are in the reciprocal axes of the conventional cell."], "values": {"band_gap_eV": 2.83, "gap_type": "indirect", "valence_top_at": "Γ", "conduction_bottom_at": "zone-boundary point k = (0, 1, 0)", "least_direct_gap_eV": 2.92, "least_direct_gap_at": "Γ", "band_gap_with_spin_orbit_eV": 2.8}, "structure": {"cell": {"a": 4.031, "b": 17.85, "c": 12.78}, "sites": [["Ba", "4a", 0, 0.1171, 0], ["Ba", "4a", 0, 0.1361, 0.3744], ["Sc", "4a", 0, 0.2141, 0.6648], ["In", "4a", 0, 0.4469, 0.2399], ["S", "4a", 0, 0.0554, 0.6285], ["S", "4a", 0, 0.2893, 0.0367], ["S", "4a", 0, 0.3112, 0.3048], ["S", "4a", 0, 0.3511, 0.6832], ["S", "4a", 0, 0.4955, 0.9094]], "relaxed_in": "r²SCAN+rVV10", "starting_structure": "a calculated one from the Alexandria database"}, "ground_state": {"method": "r²SCAN+rVV10", "program": "dft", "energy_above_hull_meV_per_atom": 14, "band_gap_eV": 2.17, "magnetic_order": "none"}, "notes_on_the_results": {"notes": ["The gap with spin–orbit coupling is HSE06's, less the 0.03 eV that the coupling takes from the gap in r²SCAN on this structure."]}, "run_times": {"this_property": ["HSE06 single point with band energies (18 atoms, 24 k-points, bands at 3 k-points): 50 s on 16 vCPUs (AMD EPYC).", "r²SCAN single point (18 atoms, 24 k-points): 19 s on 4 vCPUs (AMD EPYC).", "r²SCAN single point (18 atoms, 120 k-points): 15 s on 16 vCPUs (AMD EPYC).", "r²SCAN single point with band energies (18 atoms, 24 k-points, bands at 48 k-points): 19 s on 16 vCPUs (AMD EPYC).", "r²SCAN single point with band energies (18 atoms, 24 k-points, bands at 16 k-points): 12 s on 4 vCPUs (AMD EPYC).", "r²SCAN+SOC single point with band energies (18 atoms, 24 k-points, with a search for the band edges over many further k-points): 95 s on 16 vCPUs (AMD EPYC).", "Together these used 50 vCPU-minutes.", "Of these, the runs added for a study of the band edges with spin–orbit coupling (methods run: r²SCAN, r²SCAN+SOC) used 36 vCPU-minutes.", "A calculation may also rest on runs that weren't added for it."]}}